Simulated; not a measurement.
{"formula": "TeO2", "space_group": "P4_12_12", "property": "point defect", "of": {"defect": "interstitial H"}, "method": {"name": "HSE06 supercell at one k-point, with the atoms relaxed from where r²SCAN left them after a search in PBEsol, and corrected for its size, with r²SCAN's changes of energy in a larger supercell of 96 atoms", "program": "VASP 6.6.1, with our DFT code for the band gap and the permittivities, and pydefect 0.10.1 for the correction", "known_error": "This sort of defect wasn't checked systematically, but donors' levels deeper than 0.1 eV were 0.3 eV from measured ones on average, and anion vacancies' 0.5 eV; those tests had no larger supercell and no relaxation in the hybrid."}, "notes": ["Charges from +1 to −1 were calculated, in a supercell of 48 atoms whose images lie 9.7 Å apart. There, at one mean-value k-point, away from Γ, VASP relaxed 18 defect structures with PBEsol, and then, with r²SCAN, the best at each charge that the defect held. A relaxation stops, often at its first step in the second functional, once it is predicted to gain under 4 meV more in the first or 8 meV in the second, and that gain is counted. One that runs out of steps may have up to 50 meV left. The size correction (after Kumagai and Oba) uses a static permittivity of 20 to 24 by axis.", "VASP then relaxed the perfect cell and five of the defect's structures in HSE06, on the same lattice. The perfect cell's atoms moved by up to 0.03 Å, which gained 0.11 eV, and the defect's structures were given the same moves beforehand. The valence-band top is the perfect cell's highest level, moved by r²SCAN's step from its k-point to the true top, and the gap of 4.2 eV is HSE06's by our DFT code. These values leave out spin–orbit coupling, which narrows the ground state's gap by 0.09 eV.", "Only the nearest neighbours are listed, so longer bonds may be left out.", "The remaining notes are on the crystal's structure and ground state.", "The gap in r²SCAN is typically 20 to 30% too narrow, by our tests."], "caution": "Some of these results are doubtful; see the notes after them.", "structure": {"cell": {"a": 4.845, "c": 7.704}, "sites": [["Te", "4a", 0.0299, 0.0299, 0], ["O", "8b", 0.1389, 0.262, 0.184]], "relaxed_in": "r²SCAN", "starting_structure": "a calculated one from the Materials Project"}, "values": {"host_band_gap_eV": 4.16, "stable_charges": [1, -1], "transition_levels": [{"charges": "+1/-1", "above_valence_band_eV": 2.97, "below_conduction_band_eV": 1.18}]}, "ground_state": {"method": "r²SCAN", "program": "our DFT code", "energy_above_hull_meV_per_atom": 0, "magnetic_order": "none"}, "notes_on_the_results": {"notes": ["With r²SCAN, VASP also relaxed the states that are stable or nearly so in a larger supercell, of 96 atoms whose images lie 12.4 Å apart, and corrected them likewise. That changed their energies by +0.03 eV at +1, +0.05 eV at 0 and −0.01 eV at −1. HSE06 wasn't run in that cell, and its energies at those charges are given the same changes.", "As the Fermi level rises through the gap, the defect's charge goes from +1 to −1. (+1/−1) lies 2.97 eV above the valence-band top and 1.18 eV below the conduction-band bottom. It takes more than one electron at once (negative U), and there the charge 0 lies 0.49 eV higher.", "Counting from the valence-band top, the study from r²SCAN's energies, in the same gap, has (+1/−1) at 2.96 eV.", "At a charge of +1, it has 1 O at 0.97 Å. At a charge of −1, it has 1 O at 1.00 Å, and one O atom has moved 1.1 Å away from it.", "The defect's own relaxation in HSE06 gained 0.03 eV at +1, 0.60 eV at 0 and 0.02 eV at −1.", "From H₂ gas at 1000 K and 1 bar, whatever else that would form, H⁺ costs −1.62 eV with the Fermi level at the valence-band top.", "The following capture's numbers are only for information, and aren't settled, since one of its two states isn't counted as stable. At a charge of −1 the defect can capture a hole from the valence-band top, which frees 2.48 eV. The atoms then move, by 4.6 amu^½ Å in mass-weighted distance, and give 1.17 eV to phonons, so the emission peaks at 1.32 eV. Of that relaxation, 0.30 eV is the correction for the cell's size, mostly for the ions' polarisation beyond it. The motion and its forces are only those within the cell. By the forces that set off that motion, the phonons' mean energy is 76 meV, and so the Huang–Rhys factor is 15. That makes the band 0.70 eV wide at half its height in the cold, and 0.74 eV at 300 K. The two states' parabolas cross 0.37 eV up, which is the classical barrier to capture without light. Any error in HSE06's gap passes into these energies. This capture is at the level (0/−1), 2.48 eV above the valence-band top and 1.67 eV below the conduction-band bottom. That isn't among the levels above, since the state at a charge of 0 misses being stable by 0.49 eV where it comes nearest. In that state, with one unpaired electron and 65% of the atoms' spin on one Te, it has 1 O at 0.97 Å.", "In r²SCAN the lowest state at a charge of −1 came from the proton's own structure, and lies 0.28 eV below the best from the other starting structures. From +1 to that state the H stays bonded to O, and one Te–O bond lengthens from 1.99 to 3.09 Å.", "HSE06 often makes so wide a gap too narrow, by a few tenths of an eV or, in the widest, by over 2 eV, so levels may lie further from one edge or both than is given, and one just inside the true gap may be missed.", "Another form of this crystal is 1 meV per atom lower, so this one may be unstable to a distortion that this supercell can't hold.", "The remaining notes are on the crystal's structure and ground state.", "The crystal's relaxation began in space group P2_12_12_1 with 12 atoms in the primitive cell, and ended within 0.03 Å of the higher symmetry of space group P4_12_12."]}, "run_times": {"this_property": ["Our DFT code, r²SCAN single point, 2 runs (12 atoms): 14 s (75 k-points) and 18 s (216 k-points) on 4 vCPUs (AMD EPYC).", "Our DFT code, HSE06 single point with band energies (12 atoms, 32 k-points, bands at 3 k-points): 34 s on 16 vCPUs (AMD EPYC).", "Our DFT code, r²SCAN single point with band energies (12 atoms, 96 k-points, bands at 4 k-points): 7 s on 4 vCPUs (AMD EPYC).", "Our DFT code, r²SCAN DFPT Γ-point phonons, permittivity and Born charges with their ground state (12 atoms, 75 k-points, further k-points of its own for the field's response): 28 s on 16 vCPUs (AMD EPYC).", "pydefect, finite-size charge corrections, 32 runs: 2 to 3 s each on 4 vCPUs (AMD EPYC), summing to 86 s.", "Its runs, timed or not, include those on the perfect crystal, and the semilocal search for the defect's structures."]}}